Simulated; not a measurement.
{"conductor": "Rh (fcc)", "grain_boundary": "asymmetric 61.9° boundary (1 -5 5)/(-7 -1 1) (Σ17)", "series": ["Asymmetric high-angle grain boundaries in Rh (fcc)", "The asymmetric 61.9° boundary (1 -5 5)/(-7 -1 1) (Σ17) in cubic conductors"], "method_of_the_energies": "Plane-wave PAW DFT in our DFT code, at 0 K, without vibrations or spin–orbit coupling. The periodic cell has 168 atoms, and two boundaries about 15 Å apart, which an inversion makes alike. r²SCAN relaxed its atoms (to 0.015 eV/Å, on a coarser mesh, and without the program's test for saddles) and its third vector. The energies are single points on a mesh of 26 k-points in the whole zone, in a single layer along the normal, with a Gaussian smearing of 0.15 eV extrapolated to none, and with the search for lower electronic states on. Those in PBEsol and RPBE are on r²SCAN's structures, scaled evenly to each method's own bulk volume. The plane waves fade out smoothly around 450 eV in r²SCAN, 450 eV in PBEsol and 450 eV in RPBE. The boundary's energy is the excess over the perfect crystal, on the same k-points in the plane, so that much of their error cancels.", "method_of_the_resistance": "Landauer transmission at zero bias between two semi-infinite perfect crystals, from plane-wave PAW DFT in our DFT code, in r²SCAN, PBEsol and LAK (the meta-GGA of Lebeda, Aschebrock and Kümmel), all on one structure. The junction's potential comes from a slab of 255 atoms, with about 15 Å or more of each crystal, k-points that span 38 Å or more, a Gaussian smearing of 0.1 eV and no search for lower electronic states. Each crystal's potential comes from a bulk run of its own. The plane waves fade out smoothly around 450 eV in r²SCAN, 360 eV in PBEsol and 570 eV in LAK. The conductance per area, G, is averaged over the electrons' energies at 300 K, with the atoms at rest, and is summed over 62 inequivalent k-points in r²SCAN, on a fixed mesh of 12×10. With G₁ and G₂ the perfect crystals' ballistic conductances, the specific resistance is 1/G − (1/G₁ + 1/G₂)/2, a formula that takes the arriving electrons' directions to be randomised. 1 fΩ m² is 10⁻¹⁵ Ω m². The junction is one boundary of the periodic cell, cut midway to the next on each side, and not relaxed again. The program's second, refined self-consistent run was left out.", "structure_found_by": "Learned potentials only proposed the structures. 2 independent searches, and one more from their best, made 2,656 trials on the learned NEP89 and PET-MAD-XS, many with annealing, that varied the grains' slide and the boundary's number of atoms. The learned PET-MAD ranked the best. r²SCAN relaxed 5 candidates, and this is the lowest that ended soundly, as the relaxation's mesh ranked them. No larger repeat was tried, and the search kept the boundary to a layer about 10 Å thick.", "tests": "These tests began from our usual meshes, which have a single layer of k-points along the normal. We tested one randomly drawn high-angle boundary in each of nine conductors, in r²SCAN. Grains about 1.7 times as thick changed the energy by at most 3%. Outside MoSi2, they changed the resistance by 4% in Cu and by under 2% in the rest. In six, 18 Å of each crystal in place of 11, and a finer sum over k-points, each changed the resistance by under 1%. MoSi2's changed by 7% with a longer slab and by 2% with a finer sum. Searches twice as long, from other seeds, changed the energy by at most 1.9% for eight boundaries in elemental metals and eight in compounds, but two of their resistances by 5 and 9%. For one boundary each in CoAl, RhAl, IrAl, NiSi and NiSi2, 22 Å of each crystal in place of 15 changed the resistance by at most 0.4%, though a crystal's potential had strayed by up to 0.5 eV. On 15 ordered grain boundaries in 11 conductors, 25 Å of each crystal in the slab changed the resistance by at most 0.5%. As a second code, SIESTA with TBtrans repeated 21 of our smaller general boundaries and faults in PBEsol, on the same structures and by the same formula. Of those, 9 had guests, and all were drawn at random. Our DFT code's whole resistance differed from SIESTA's by a median 0.9%, and by at most 19%.", "lab_check": "This method missed its lab check. As a share of what measured polycrystals show for each boundary crossed, which is itself uncertain by up to twofold, the median resistance of three to five clean general boundaries was about 110% in Al, 30% in Cu and 30% in Ni. Against less certain measurements it was about 110% in Ag, 50% in Au and 90% in Mo. In Zn the search gave too few boundaries to compare. Earlier studies by this method missed too, as real boundaries in bulk metals resisted more than the calculated ones. These energies haven't been compared with measurements.", "geometry": {"chosen": "At random, from the boundaries with unlike planes on the two sides that fit a small periodic cell, are turned by over 15° and lie over 10° from a symmetric one, leaving out those near Σ3 to Σ11. It stands for a general boundary, but isn't a draw from a real film's.", "lower grain": {"plane": "(1 -5 5)", "along_x": "[0 -1 -1]"}, "upper grain": {"plane": "(-7 -1 1)", "along_x": "[0 -1 -1]"}, "disorientation_deg": 61.9, "that_smallest_equivalent_rotation's_axis_from_the_boundary's_normal_deg": 37, "sigma": 17, "largest_strain_of_either_grain_in_the_plane_percent": 0.0, "r²SCAN_lattice_constants_A": [3.801, 3.801, 3.801]}, "energy_J_m2": {"r²SCAN": 1.07, "PBEsol": 1.17, "RPBE": 0.96}, "resistance": {"r²SCAN": {"specific_resistance_fOhm_m2": 0.335, "conductance_per_fOhm_m2": 1.31, "perfect_crystal's_ballistic_conductance_per_fOhm_m2": {"lower grain": 2.31, "upper grain": 2.37}, "percent_of_channels_reflected": {"lower grain": 43.2, "upper grain": 44.6}, "percent_that_must_reflect_for_want_of_a_channel_at_the_same_wavevector_of_this_cell": {"lower grain": 2.0, "upper grain": 5.0}, "change_in_the_resistance_on_every_other_k_point_percent": 3.0}, "PBEsol": {"specific_resistance_fOhm_m2": 0.345, "conductance_per_fOhm_m2": 1.288, "perfect_crystal's_ballistic_conductance_per_fOhm_m2": {"lower grain": 2.29, "upper grain": 2.35}, "percent_of_channels_reflected": {"lower grain": 43.7, "upper grain": 45.2}, "percent_that_must_reflect_for_want_of_a_channel_at_the_same_wavevector_of_this_cell": {"lower grain": 2.0, "upper grain": 5.0}, "change_in_the_resistance_on_every_other_k_point_percent": 2.5}, "LAK": {"specific_resistance_fOhm_m2": 0.321, "conductance_per_fOhm_m2": 1.344, "perfect_crystal's_ballistic_conductance_per_fOhm_m2": {"lower grain": 2.34, "upper grain": 2.39}, "percent_of_channels_reflected": {"lower grain": 42.5, "upper grain": 43.7}, "percent_that_must_reflect_for_want_of_a_channel_at_the_same_wavevector_of_this_cell": {"lower grain": 3.0, "upper grain": 5.0}, "change_in_the_resistance_on_every_other_k_point_percent": 2.3}}, "its_range_across_methods_as_percent_of_their_mean": 7.3, "resistivity_that_one_such_boundary_across_a_line_every_10_nm_would_add_uOhm_cm": {"r²SCAN": 3.35, "PBEsol": 3.45, "LAK": 3.21}, "resistance_over_that_of_a_wall_that_scatters_every_electron_at_random": {"r²SCAN": 0.78, "PBEsol": 0.8, "LAK": 0.76}, "copper_by_the_same_methods": {"of": "the same boundary", "specific_resistance_fOhm_m2": {"r²SCAN": 0.145, "PBEsol": 0.145, "LAK": 0.148}, "this_one's_over_that": {"r²SCAN": 2.3, "PBEsol": 2.4, "LAK": 2.2}}, "another_form_of_this_boundary": {"about": "In r²SCAN, the next form, as the relaxation's mesh ranked them.", "energy_J_m2": 1.24, "specific_resistance_fOhm_m2": 0.35}, "the_boundary": {"about": "In r²SCAN, against the perfect crystal with as many atoms. An atom is disturbed if its dozen or so nearest neighbours lie, as a root mean square, over 0.27 Å from their places on either side.", "repeat's_area_A2": 77.4, "excess_volume_A3_per_A2": 0.18, "disturbed_atoms_per_nm2": 27.1, "thickness_of_their_layer_A": 3.5, "change_in_pairs_within_3.24_A_per_nm2": {"Rh–Rh": -11.6}, "shortest_distances_A": {"Rh–Rh": {"here": 2.51, "in_the_bulk": 2.69}}, "roomiest_hole's_distance_to_its_atoms_A": {"here": 2.18, "in_the_bulk": 1.9}}, "structure": {"repeat_in_the_plane_A": [[8.0623, 0.0, 0.0], [1.3437, 9.5961, 0.0]], "lower_crystal": {"fills_the_heights_below_A": -0.266, "vectors_A": [[-2.6874, 0.0, 0.0], [-1.3437, -9.5961, 0.0], [0.0, 3.7632, 0.5322]], "atoms_A": [["Rh", 5.375, 0.0, 0.0]]}, "atoms_between_A": [["Rh", 5.375, 0.0, 0.0], ["Rh", 2.687, 0.0, 0.0], ["Rh", 0.0, 0.0, 0.0], ["Rh", 5.373, 3.754, 0.526], ["Rh", 8.061, 3.754, 0.526], ["Rh", 2.686, 3.754, 0.526], ["Rh", 5.375, 7.541, 1.044], ["Rh", 8.062, 7.541, 1.044], ["Rh", 2.687, 7.541, 1.044], ["Rh", 4.03, 1.701, 1.607], ["Rh", 6.718, 1.701, 1.607], ["Rh", 1.343, 1.701, 1.607], ["Rh", 1.342, 5.434, 2.102], ["Rh", 6.717, 5.434, 2.102], ["Rh", 4.03, 5.434, 2.102], ["Rh", 4.03, 9.261, 2.664], ["Rh", 1.342, 9.261, 2.664], ["Rh", 6.717, 9.261, 2.664], ["Rh", 8.06, 3.372, 3.222], ["Rh", 2.685, 3.372, 3.222], ["Rh", 5.373, 3.372, 3.222], ["Rh", 8.061, 7.127, 3.649], ["Rh", 2.686, 7.127, 3.649], ["Rh", 5.373, 7.127, 3.649], ["Rh", 4.029, 1.341, 4.372], ["Rh", 6.716, 1.341, 4.372], ["Rh", 1.341, 1.341, 4.372], ["Rh", 4.029, 5.135, 4.751], ["Rh", 1.342, 5.135, 4.752], ["Rh", 6.717, 5.135, 4.752], ["Rh", 1.342, 8.764, 5.188], ["Rh", 6.717, 8.764, 5.188], ["Rh", 4.029, 8.764, 5.188], ["Rh", 8.06, 3.162, 5.862], ["Rh", 2.685, 3.162, 5.862], ["Rh", 5.372, 3.163, 5.862], ["Rh", 8.061, 6.646, 6.47], ["Rh", 2.686, 6.646, 6.47], ["Rh", 5.373, 6.646, 6.47], ["Rh", 5.372, 9.201, 7.284], ["Rh", 8.06, 9.201, 7.284], ["Rh", 2.685, 9.201, 7.284], ["Rh", 4.029, 2.075, 7.743], ["Rh", 6.716, 2.075, 7.743], ["Rh", 1.342, 2.075, 7.743], ["Rh", 1.344, 4.768, 7.907], ["Rh", 6.719, 4.769, 7.91], ["Rh", 4.031, 4.769, 7.91], ["Rh", 4.029, 7.408, 8.693], ["Rh", 1.341, 7.408, 8.693], ["Rh", 6.717, 7.408, 8.693], ["Rh", 8.06, 0.463, 9.369], ["Rh", 5.373, 0.463, 9.369], ["Rh", 2.686, 0.463, 9.369], ["Rh", 2.685, 3.135, 9.74], ["Rh", 8.06, 3.135, 9.74], ["Rh", 5.373, 3.135, 9.74], ["Rh", 8.06, 5.703, 10.191], ["Rh", 5.373, 5.703, 10.191], ["Rh", 2.685, 5.703, 10.191], ["Rh", 8.062, 8.327, 10.855], ["Rh", 2.687, 8.327, 10.855], ["Rh", 5.374, 8.327, 10.855], ["Rh", 6.717, 1.437, 11.418], ["Rh", 1.342, 1.437, 11.418], ["Rh", 4.029, 1.437, 11.418], ["Rh", 1.342, 4.038, 11.874], ["Rh", 4.03, 4.038, 11.874], ["Rh", 6.717, 4.038, 11.874], ["Rh", 1.342, 6.63, 12.385], ["Rh", 4.029, 6.63, 12.385], ["Rh", 6.717, 6.63, 12.385], ["Rh", 6.718, 9.305, 12.959], ["Rh", 1.343, 9.304, 12.959], ["Rh", 4.03, 9.304, 12.959], ["Rh", 5.374, 2.359, 13.53], ["Rh", 8.061, 2.359, 13.53], ["Rh", 2.686, 2.359, 13.53], ["Rh", 5.375, 4.969, 14.021], ["Rh", 2.687, 4.97, 14.021], ["Rh", 8.062, 4.97, 14.021], ["Rh", 8.061, 7.589, 14.514], ["Rh", 2.687, 7.589, 14.514], ["Rh", 5.374, 7.589, 14.514], ["Rh", 1.343, 0.645, 15.086], ["Rh", 6.718, 0.645, 15.086], ["Rh", 4.031, 0.645, 15.086]], "upper_crystal": {"fills_the_heights_above_A": 15.352, "vectors_A": [[-2.6874, 0.0, 0.0], [1.3437, -9.5961, 0.0], [0.0, 2.6342, 0.5322]], "atoms_A": [["Rh", 1.343, 0.645, 15.086]]}}, "run_times": ["r²SCAN relaxation of the bulk, in our DFT code (1 atoms): 8 s on 16 vCPUs (AMD EPYC).", "search for the boundary's low forms, on the learned potentials NEP89, PET-MAD-XS and PET-MAD, 3 runs: 1,890 to 1,980 s each on 32 vCPUs (AMD EPYC, Intel Xeon).", "r²SCAN relaxation of a form of the boundary, in our DFT code, 4 runs (168 to 177 atoms): 12 to 19 s each on one H200.", "r²SCAN single points of the grains' perfect crystals, in our DFT code (1 atoms): 6 s on one H100.", "r²SCAN relaxation of a form of the boundary, in our DFT code (169 atoms): 16 s on one H100.", "r²SCAN single point of the bicrystal, in our DFT code, 2 runs (168 to 169 atoms): 87 to 96 s each on one H200.", "r²SCAN single points of the grains' perfect crystals, in our DFT code (1 atoms): 10 s on one H200.", "PBEsol relaxation of the bulk, in our DFT code (1 atoms): 6 s on 16 vCPUs (AMD EPYC).", "PBEsol single point of the bicrystal, in our DFT code (168 atoms): 49 s on one H200.", "PBEsol single points of the grains' perfect crystals, in our DFT code (1 atoms): 9 s on one H200.", "RPBE relaxation of the bulk, in our DFT code (1 atoms): 6 s on 16 vCPUs (AMD EPYC).", "RPBE single point of the bicrystal, in our DFT code (168 atoms): 52 s on one H200.", "RPBE single points of the grains' perfect crystals, in our DFT code (1 atoms): 12 s on one H200.", "r²SCAN transmission in our DFT code, 2 runs (254 to 255 atoms): 143 to 172 s each on one H200.", "PBEsol transmission in our DFT code (255 atoms): 122 s on one H200.", "LAK transmission in our DFT code (255 atoms): 163 s on one H200."]}